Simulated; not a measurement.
{"formula": "La6Sb5As", "space_group": "C2/m", "property": "electric field gradients and quadrupole couplings", "method": {"name": "r²SCAN+rVV10", "program": "dft", "known_error": "In our tests on 74 crystals, 83 quadrupole couplings of various elements lay typically 10% from the measured ones, and within 25% four times in five, though small ones can be far off."}, "notes": ["The gradients are for atoms at rest. Vzz is the tensor's principal value of largest size. A coupling is the size of eQVzz/h, for the isotope's tabulated quadrupole moment Q (Stone, IAEA, INDC(NDS)-0833, 2021). A site's number counts its element's sites in the structure's order.", "Spin–orbit coupling is left out, which can move the gradients at and beside Sb. In our tests it moved some heavy elements' by next to nothing, and Bi's in Bi₂Se₃ by over half."], "caution": "Some of these results are doubtful; see the notes after them.", "structure": {"cell": {"a": 7.931, "b": 13.729, "c": 7.927, "beta": 109.47}, "sites": [["La", "4i", 0.258, 0, 0.7458], ["La", "8j", 0.2435, 0.3379, 0.7444], ["Sb", "2a", 0, 0, 0], ["Sb", "4g", 0, 0.3304, 0], ["Sb", "4h", 0, 0.1662, 0.5], ["As", "2d", 0, 0.5, 0.5]], "relaxed_in": "r²SCAN+rVV10", "starting_structure": "a calculated one from the Alexandria database"}, "values": {"sites": {"La1": {"Vzz_1e21_V_per_m2": 1.0, "asymmetry": 0.03, "isotope": "139La", "quadrupole_coupling_size_MHz": 5.0, "highest_NQR_line_MHz": 1.07}, "La2": {"Vzz_1e21_V_per_m2": 0.87, "asymmetry": 0.09, "isotope": "139La", "quadrupole_coupling_size_MHz": 4.33, "highest_NQR_line_MHz": 0.928}, "Sb1": {"Vzz_1e21_V_per_m2": 2.34, "asymmetry": 0.08, "isotope": "121Sb", "quadrupole_coupling_size_MHz": 30.8, "highest_NQR_line_MHz": 9.22}, "Sb2": {"Vzz_1e21_V_per_m2": -1.1, "asymmetry": 0.05, "isotope": "121Sb", "quadrupole_coupling_size_MHz": 14.4, "highest_NQR_line_MHz": 4.31}, "Sb3": {"Vzz_1e21_V_per_m2": null}, "As": {"Vzz_1e21_V_per_m2": 0.12, "asymmetry": 0.39, "Vzz_axis": "towards a neighbouring La", "isotope": "75As", "quadrupole_coupling_size_MHz": 0.886, "highest_NQR_line_MHz": 0.454}}}, "ground_state": {"method": "r²SCAN+rVV10", "program": "dft", "energy_above_hull_meV_per_atom": 13, "magnetic_order": "none"}, "notes_on_the_results": {"notes": ["In 10²¹ V/m², Vzz comes out as −0.13 (asymmetry 0.11) at Sb3. That isn't given as a value, since it changes much with the k-points.", "At As, a coarser mesh of k-points changes the gradient by 14%.", "By Löwdin's projections, As's p orbital along the axis of Vzz holds 1.34 electrons, and the two across it 1.34 each on average. These counts move charge from anions to cations, so they compare only between sites with like neighbours, and to about 0.03 electron. In our tests an imbalance of under 0.2 electron followed the gradient poorly.", "At La1, La2, Sb1 and Sb2, a coarser mesh of k-points may change the gradient by up to a quarter, or by 0.04 × 10²¹ V/m² where it is small.", "The remaining notes are on the crystal's structure and ground state.", "The ground state's bands, in r²SCAN+rVV10, touch or overlap only slightly, and that functional can close a real gap.", "Spin–orbit coupling takes the ground state's density of states at the Fermi level from 0.07 to 0.09 per eV per atom."]}, "run_times": {"this_property": ["r²SCAN+rVV10 single point with electric field gradients, 2 runs (12 atoms): 23 s (240 k-points) and 38 s (8×8×8 k-mesh) on 16 vCPUs (AMD EPYC).", "r²SCAN+rVV10 single point (12 atoms, 240 k-points): 33 s on 16 vCPUs (AMD EPYC).", "Together these used 25 vCPU-minutes."]}}